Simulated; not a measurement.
{"formula": "BaHfF6", "space_group": "Cmme", "property": "point defect", "of": {"defect": "Hf vacancy"}, "method": {"name": "r²SCAN supercell at one k-point, searched from several starting structures in PBEsol, corrected for its size, and set against HSE06's band edges", "program": "VASP 6.6.1, with our DFT code for the band edges and the permittivity, and pydefect 0.10.1 for the correction"}, "notes": ["Charges from +4 to −4 were calculated, in a supercell of 96 atoms whose images lie 10.9 Å apart. There, at one mean-value k-point, away from Γ, VASP relaxed 40 defect structures with PBEsol, and then, with r²SCAN, the best at each charge that the defect held. A relaxation stops, often at its first step in the second functional, once it is predicted to gain under 4 meV more in the first or 8 meV in the second, and that gain is counted. One that runs out of steps may have up to 50 meV left. The size correction (after Kumagai and Oba) uses a static permittivity of 8.2 to 13.3 by axis.", "The band edges are HSE06's, by our DFT code, 9.5 eV apart. Aligned by the mean electrostatic potential, HSE06's valence-band top lies 1.04 eV below r²SCAN's, and its conduction-band bottom 0.51 eV above r²SCAN's, whose gap is 7.98 eV with the supercell's settings. These values leave out spin–orbit coupling, which narrows the ground state's gap by 0.13 eV. Unless it is said below, a deep level stays put while those edges move, so its depth changes by that edge's shift.", "Only the nearest neighbours are listed, so longer bonds may be left out.", "The remaining notes are on the crystal's structure and ground state.", "The gap of a halide in r²SCAN is typically 25 to 35% too narrow, by our tests.", "With spin–orbit coupling a gap in r²SCAN is usually too narrow, so it needn't be nearer the real one than the gap without."], "caution": "Some of these results are doubtful; see the notes after them.", "values": {"stable_charges": null, "transition_levels": null}, "structure": {"cell": {"a": 7.578, "b": 11.487, "c": 5.459}, "sites": [["Ba", "4g", 0, 0.25, 0.4375], ["Hf", "4a", 0.25, 0, 0], ["F", "8m", 0, 0.0656, 0.1571], ["F", "16o", 0.1922, 0.1259, 0.7525]], "relaxed_in": "r²SCAN", "starting_structure": "a calculated one from the Materials Project"}, "ground_state": {"method": "r²SCAN", "program": "our DFT code", "energy_above_hull_meV_per_atom": 9, "magnetic_order": "none"}, "notes_on_the_results": {"notes": ["The defect's levels aren't settled, since at a charge of −1 and −2 a run didn't finish or didn't settle, and at a charge of +4 the whole cell rearranged. Started from the same rearrangement, the perfect supercell gains nothing that matters in PBEsol, so the rearrangement is the defect's own, and reaches too far for this cell.", "The study goes on without counting those runs of the defect, so none of the numbers below is settled. That leaves no calculated state at a charge of +4 and −1, though one there may be stable. It may lie far lower, so any formation energy below may be far too high, and any charge beyond those that were calculated is a guess. As the Fermi level rises through the gap, the defect's charge goes from 0 to −1, then −2, then −3, then −4. (0/−1) isn't settled: at a charge of 0, a further hole may well be held like the one before it, but this method can't show by how much. (−1/−2) isn't settled: at a charge of −1, a state that holds its hole may be missing. (−2/−3) isn't settled: it comes out 2.47 eV above the valence-band top and 7.06 eV below the conduction-band bottom, but would move towards the trapped hole's level by as much as that one is too deep. The crossing (−2/−4) doesn't depend on that, and lies 3.95 eV above the valence-band top. (−3/−4) lies 5.42 eV above the valence-band top and 4.10 eV below the conduction-band bottom: its hole traps itself on a pair of F that were 3.11 Å apart. That comes from the closed shell's own orbital, counted from the band edge, which avoids the self-interaction that spreads such a carrier. This level moves with that edge, so HSE06's shift is no part of its depth. It isn't known whether the defect can turn positive.", "At a charge of −4, its 8 nearest F (at first 2.03 to 2.21 Å away) move about 0.4 Å outwards. At a charge of −2, one F atom nearby moves 2.7 Å, into the empty site, and then has 1 F at 1.70 Å, while one other F atom moves 1.4 Å, and 3 atoms have between them formed 2 F–F bonds of 1.70 Å. At a charge of −3 the defect has the trapped hole. It is shared by two F, which close from 3.11 to 2.04 Å and hold 65% and 30% of its orbital.", "Formation energy, not settled: 0.70 eV with the Fermi level in mid-gap (12.02 eV or less at the valence-band top and −17.69 eV at the conduction-band bottom), under the conditions of growth that favour the defect most, with a chemical potential, counted from the element at 0 K, of −16.02 eV for Hf, in equilibrium with F₂ gas at 1000 K and 1 bar and solid HfF₄ (structure by analogy). Under the conditions that favour it least, it costs 16.02 eV more. Where the energy is below zero, the defect would form until it had moved the Fermi level.", "At a charge of −3 the defect can capture an electron from the conduction-band bottom, which frees 4.10 eV. Its luminescence isn't settled, since its levels aren't, so these numbers are only for information. The atoms then move, by 10.4 amu^½ Å in mass-weighted distance, and give 2.04 eV to phonons, so the emission peaks at 2.06 eV. Of that relaxation, 0.18 eV is the correction for the cell's size, mostly for the ions' polarisation beyond it. The motion and its forces are only those within the cell. By the forces that set off that motion, the phonons' mean energy is 49 meV, and so the Huang–Rhys factor is 41. That makes the band 0.75 eV wide at half its height in the cold, and 0.87 eV at 300 K. The two states' parabolas cross 0.52 eV up, which is the classical barrier to capture without light. Any error in HSE06's gap passes into these energies.", "At a charge of +4, +2, 0 and −2 at least one starting structure didn't settle, or rearranged the whole cell, and is left out. At a charge of −2 or above, the vacancy's holes can bond the anions around it in many ways. So further starting structures brought those anions together, or moved one towards the empty site. The most promising new structures, if any, were also relaxed in r²SCAN, and count where it finds them clearly lower. A still lower one isn't ruled out.", "These further numbers aren't settled. States at a charge of +3 and +1 aren't counted, since this method can't put a further, loosely held hole on the same footing as the trapped first one. A state at a charge of +4 isn't counted, since the whole cell rearranged. If they are counted, then by r²SCAN's own states, at +4, +3, +2, +1, 0, −2, −3 and −4, without the trapped one, (+3/+1) lies 0.89 eV above the valence-band top, (+1/−2) lies 2.26 eV above the valence-band top and the uncounted state at a charge of +4 misses being stable by 0.66 eV. With a calculated band mass of 2 free-electron masses, a hydrogen-like model would bind the hole at a charge of −1 by roughly 1.1 eV, though it doesn't hold for so tight an orbit.", "The remaining notes are on the crystal's structure and ground state.", "The crystal lies 9 meV per atom above another structure of this formula, one built by analogy with a form of BaZrF₆, in space group P2_1/c."], "on_the_method": {"known_error": "This sort of defect wasn't checked systematically, but donors' levels deeper than 0.1 eV were 0.4 eV from measured ones on average, and anion vacancies' 0.6 eV; formation energies were 0.5 eV off for Schottky and Frenkel pairs, nearly all in halides, and a like calculation of neutral oxygen vacancies was 0.8 eV off."}}, "run_times": {"this_property": ["Our DFT code, r²SCAN single point (16 atoms, 48 k-points): 10 s on 4 vCPUs (AMD EPYC).", "Our DFT code, HSE06 single point with band energies (16 atoms, 36 k-points, bands at 4 k-points): 68 s on 16 vCPUs (AMD EPYC).", "Our DFT code, r²SCAN single point with band energies (16 atoms, 90 k-points, bands at 4 k-points): 14 s on 4 vCPUs (AMD EPYC).", "Our DFT code, r²SCAN DFPT Γ-point phonons, permittivity and Born charges with their ground state (16 atoms, 48 k-points, further k-points of its own for the field's response): 31 s on 16 vCPUs (AMD EPYC).", "pydefect, finite-size charge corrections, 42 runs: 2 to 4 s each on 4 vCPUs, summing to 1.8 min.", "Its runs, timed or not, include those on the perfect crystal, and any on an element, but not those behind its hull of competing phases."]}}